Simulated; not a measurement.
{"formula": "NiCuAuZn", "space_group": "Pmmm", "property": "electric field gradients and quadrupole couplings", "method": {"name": "r²SCAN", "program": "our DFT code", "known_error": "These runs use's own PAW data, which differ from the ground state's."}, "notes": ["The gradients are for atoms at rest. Vzz is the tensor's principal value of largest size. A coupling is the size of eQVzz/h, for the isotope's tabulated quadrupole moment Q (Stone, IAEA, INDC(NDS)-0833, 2021).", "Spin–orbit coupling is left out, which can move the gradients at and beside Au. In our tests it moved some heavy elements' by next to nothing, and Bi's in Bi₂Se₃ by over half."], "caution": "Some of these results are doubtful; see the notes after them.", "values": {"sites": {"Ni": {"Vzz_1e21_V_per_m2": -2.42, "asymmetry": 0.76, "isotope": "61Ni", "quadrupole_coupling_size_MHz": 9.49, "highest_NQR_line_MHz": 5.18}, "Cu": {"Vzz_1e21_V_per_m2": -2.54, "asymmetry": 0.06, "isotope": "63Cu", "quadrupole_coupling_size_MHz": 13.5, "highest_NQR_line_MHz": 6.76}, "Au": {"Vzz_1e21_V_per_m2": 14.4, "asymmetry": 0.71, "Vzz_axis": "along a", "isotope": "197Au", "quadrupole_coupling_size_MHz": 191, "highest_NQR_line_MHz": 103}, "Zn": {"Vzz_1e21_V_per_m2": -1.17, "asymmetry": 0.68, "isotope": "67Zn", "quadrupole_coupling_size_MHz": 3.46, "highest_NQR_line_MHz": 0.966}}}, "structure": {"cell": {"a": 3.686, "b": 3.716, "c": 3.827}, "sites": [["Ni", "1a", 0, 0, 0], ["Cu", "1d", 0.5, 0, 0.5], ["Au", "1g", 0, 0.5, 0.5], ["Zn", "1f", 0.5, 0.5, 0]], "relaxed_in": "r²SCAN", "starting_structure": "a calculated one from the Alexandria database"}, "ground_state": {"method": "r²SCAN", "program": "our DFT code", "energy_above_hull_meV_per_atom": 15, "magnetic_order": "none"}, "notes_on_the_results": {"notes": ["By Löwdin's projections in our DFT code, Au's d orbitals hold 9.73 electrons, and dxy + dx²−y² − (dxz + dyz)/2 − dz² is −0.01, with z along the axis of Vzz. These counts move charge from anions to cations, so they compare only between sites with like neighbours, and to about 0.03 electron. A positive imbalance makes Vzz more positive, but uneven p orbitals, which aren't counted, often outweigh it.", "The gradient at Au is less sure than the known error says. Those of linear gold(I) were 11 to 38% too small, and those of square-planar gold(III) up to 1.9 mm/s off, most of all where the measured one is near zero.", "The gradient at Ni is less sure than the known error says. In our repeats of gradients over 0.3 × 10²¹ V/m² that passed our other checks, our DFT code's and VASP's sizes differed by over a quarter at 17 of 48 sites of Ni, against 4% of the sites of most other elements.", "At Ni, Cu and Zn, a coarser mesh of k-points may change the gradient by up to a quarter, or by 0.04 × 10²¹ V/m² where it is small."]}, "run_times": {"this_property": ["Our DFT code, r²SCAN single point with electric field gradients (4 atoms, 19,404 k-points): 44 s on 16 vCPUs (Intel Xeon).", "Our DFT code, r²SCAN single point with electric field gradients on a coarser k-mesh as a check (4 atoms, 7,200 k-points): 32 s on 4 vCPUs (Intel Xeon).", "Our DFT code, r²SCAN single point (4 atoms, 4,056 k-points): 54 s on 4 vCPUs (AMD EPYC).", "Together these used 17 vCPU-minutes."]}}